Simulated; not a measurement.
{"formula": "C14H24AuKN2O6S2", "space_group": "P-1", "property": "effective masses", "method": {"name": "r²SCAN+rVV10 without spin–orbit coupling or phonons, as the bare bands' conductivity masses, averaged over each edge's carriers at 300 K", "program": "The DFT code and BoltzTraP2 26.3.1", "known_error": "We have no test on bands as narrow as its holes', whose masses depend strongly on the functional, and whose real carriers often hop as small polarons, while in our tests the electrons' masses of 12 semiconductors were 8% off HSE06's."}, "notes": ["A carrier's mass is the harmonic mean over directions.", "The distance to the next band is the least at one k-point, among the states within 0.1 eV of the edge.", "A density-of-states mass gives the effective density of states at 300 K, and can lie under the conductivity mass where a band isn't parabolic.", "Spin–orbit coupling on its heavy atoms can change the masses markedly.", "Values are capped at 50 mₑ. A heavier mass is only rough, and the interpolation's noise can make it far too light.", "Coordinates of k are in the reciprocal axes of the conventional cell.", "The remaining notes are on the crystal's structure and ground state.", "In our tests on compounds of Rh, Ir, Pd, Pt or Au with oxygen or a halogen, the gap in r²SCAN+rVV10 was typically 30 to 50% narrower than HSE06's, which may itself be too wide."], "structure": {"cell": {"a": 7.046, "b": 7.996, "c": 10.222, "alpha": 74.93, "beta": 70.05, "gamma": 72.86}, "sites": [["K", "1a", 0, 0, 0], ["Au", "1h", 0.5, 0.5, 0.5], ["C", "2i", 0.0759, 0.6638, 0.298], ["C", "2i", 0.1034, 0.823, 0.3355], ["C", "2i", 0.1126, 0.4241, 0.8127], ["C", "2i", 0.2309, 0.0822, 0.2393], ["C", "2i", 0.2804, 0.3546, 0.8854], ["C", "2i", 0.3358, 0.1885, 0.103], ["C", "2i", 0.3951, 0.7896, 0.6737], ["O", "2i", 0.079, 0.2801, 0.7733], ["O", "2i", 0.2048, 0.2411, 0.0137], ["O", "2i", 0.2052, 0.927, 0.2103], ["N", "2i", 0.2822, 0.817, 0.7838], ["H", "2i", 0.0304, 0.5102, 0.1164], ["H", "2i", 0.0299, 0.5676, 0.3947], ["H", "2i", 0.0485, 0.0976, 0.614], ["H", "2i", 0.0783, 0.162, 0.2882], ["H", "2i", 0.1605, 0.5237, 0.7184], ["H", "2i", 0.197, 0.7781, 0.4103], ["H", "2i", 0.2235, 0.5976, 0.2306], ["H", "2i", 0.3258, 0.045, 0.3125], ["H", "2i", 0.3166, 0.4679, 0.9067], ["H", "2i", 0.3616, 0.3057, 0.1259], ["H", "2i", 0.4221, 0.2812, 0.8182], ["H", "2i", 0.4881, 0.1108, 0.0517], ["S", "2i", 0.438, 0.2395, 0.4842]], "relaxed_in": "r²SCAN+rVV10", "starting_structure": "a measured one from the Crystallography Open Database"}, "values": {"electron_mass_mₑ": 1.7, "electron_masses_by_direction_mₑ": {"along b": 0.65, "at 14° from the normal to the bc plane": 6.5, "at 3° from the normal to the ab plane": 27}, "electron_density_of_states_mass_mₑ": 2.9, "effective_density_of_conduction_states_at_300_K_per_cm3": 1.2e+20, "conduction_bottom_at": "Γ", "distance_to_the_next_conduction_band_eV": 0.57, "hole_mass_mₑ": 21, "hole_masses_by_direction_mₑ": {"at 13° from b": 10, "at 20° from the normal to the bc plane": 23, "normal to the ab plane": "over 50"}, "hole_density_of_states_mass_mₑ": 14, "effective_density_of_valence_states_at_300_K_per_cm3": 1.3e+21, "valence_top_at": "zone-boundary point k = (0, 0.5, 0)", "distance_to_the_next_valence_band_eV": 0.41}, "ground_state": {"method": "r²SCAN+rVV10", "program": "dft", "energy_above_hull_meV_per_atom": 238, "magnetic_order": "none"}, "notes_on_the_results": {"notes": ["Holes, whose edge lies at the zone-boundary point k = (0, 0.5, 0): 10.2 mₑ at 13° from b, 23.2 at 20° from the normal to the bc plane and 840 normal to the ab plane, with a harmonic mean of 21.0. Their density-of-states mass, with all bands and valleys, is 14.1 mₑ. At the edge's own wavevector, the next band lies 0.54 eV lower. Among the states within 0.1 eV of the edge, that vertical distance falls to about 0.41 eV."]}, "run_times": {"this_property": ["r²SCAN+rVV10 single point with band energies, 6 runs (50 atoms, 18 k-points): from 10 s (bands at 1 k-point) to 60 s (bands at 320 k-points) on 16 vCPUs (AMD EPYC), summing to 3.9 min.", "BoltzTraP2, band interpolation and Boltzmann transport (50 atoms, 3 bands, 590 irreducible k-points): 6 s on 4 vCPUs (Intel Xeon).", "Together these used 63 vCPU-minutes."]}}